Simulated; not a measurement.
{"material": "amorphous Hf₇₄Ta₁₈Ge₈ oxide", "family": "optical oxide films and glasses", "design": {"base": "Hf", "second": "Ta", "second_percent": 18, "third": "Ge", "third_percent": 8, "fourth": null, "fourth_percent": 0}, "nominal_atomic_percent": {"Ge": 2.59, "Hf": 23.95, "O": 67.64, "Ta": 5.83}, "method": "One cell of this glass, which learned potentials quenched from the melt and DFT then relaxed. One cell's values scatter about the glass's. Springs kept the hot anions from pairing. So fast a quench leaves more disorder than a real glass has, and the composition may really crystallise or unmix. VASP then calculated the cells in r²SCAN+rVV10 at one k-point, without spin. A learned potential proposes how the ions follow a strain or a field, and directions in which it slides are pinned. That can leave one cell's modulus a fifth too high. The moduli are Voigt's averages, an upper bound. Neighbours are counted within 1.32 times the cation's usual distance to its three nearest anions, and their means are over the cations. The mean bond length averages each kind of bond's median. The formation energy is from the elements' crystals and molecules, with no correction. The electrons' responses are plain r²SCAN's. The spectrum is of independent electrons on a finer mesh, with the empty bands raised by HSE06's shift. Tauc's line is fitted where α is 30,000 to 200,000 per cm, and no gap is given where it ends well below the cells' lowest transitions. The index is at 633 nm, from ε∞ in a finite field, with that spectrum's dispersion.", "check_against_measurements": {"summary": "Against measurements on dense films and bulk glasses of oxides and oxynitrides, this method's mean error, and its root-mean-square error in a change, were: density 1% low and 5% (45 cases); Young's modulus 18% low and 21% (29 cases); index 1% high and 3% (34 cases); dielectric constant κ 3% low and 37% (76 cases); Tauc gap 13% low and 23% (31 cases, and 1 with no value). Over amorphous materials of all sorts, they were 1% high and 2% for 50 bond lengths, and 1% high and 13% for 53 coordination numbers. No formation energy or thermal conductivity was compared.", "properties": {"density": {"bar": "met", "least_change_taken_as_resolved": "12%"}, "Young's modulus": {"bar": "missed, with an error in a change of 21% (23% among films), against a bar of 11% and 64% for predicting no change", "least_change_taken_as_resolved": "26%"}, "refractive index": {"bar": "missed, with an error in a change of 4.1% among films, against a bar of 3.5% and 19% for predicting no change", "least_change_taken_as_resolved": "7%"}, "dielectric constant κ": {"bar": "missed, with an error in a change of 37% (45% among films), against a bar of 15% and 90% for predicting no change", "least_change_taken_as_resolved": "57%"}, "Tauc gap": {"bar": "missed, with an error in a change of 23%, against a bar of 9% and 39% for predicting no change", "least_change_taken_as_resolved": "26%"}, "mean bond length": {"bar": "missed, with an error in a change of 2.7% among films, against a bar of 2% and 22% for predicting no change", "least_change_taken_as_resolved": "4%"}, "mean coordination number": {"bar": "missed, with an error in a change of 13% (15% among films), against a bar of 10% and 69% for predicting no change", "least_change_taken_as_resolved": "17%"}}}, "atoms_in_the_cell": {"Ge": 3, "Hf": 24, "O": 69, "Ta": 6}, "density_g_per_cm3": 8.602, "youngs_modulus_gpa": 132.942, "mean_coordination": 6.0, "mean_bond_length_angstrom": 2.062, "formation_energy_ev_per_atom": -3.406, "bulk_modulus_gpa": 113.811, "shear_modulus_gpa": 50.923, "failures": [], "structure_from_the_learned_potential": {"cubic_cell_side_angstrom": 10.922, "positions_angstrom": {"Ge": [[1.577, 9.711, 5.54], [9.081, 9.144, 0.303], [7.937, 0.567, 5.168]], "Hf": [[7.274, 1.491, 10.288], [3.041, 9.551, 2.989], [8.079, 6.013, 9.618], [8.531, 3.702, 7.043], [9.131, 8.508, 6.337], [5.606, 2.448, 5.787], [4.311, 4.501, 3.391], [3.698, 7.765, 7.827], [7.806, 4.743, 3.797], [2.098, 3.863, 0.33], [10.045, 6.117, 1.503], [1.043, 1.779, 7.499], [0.569, 5.775, 8.249], [4.653, 6.645, 0.539], [6.206, 6.18, 6.382], [9.999, 3.163, 10.081], [5.157, 4.487, 9.029], [0.206, 3.999, 4.92], [10.289, 9.439, 3.289], [9.914, 1.874, 2.444], [5.36, 9.981, 5.465], [4.455, 0.916, 8.644], [0.836, 0.51, 0.122], [1.694, 6.348, 2.967]], "O": [[7.789, 10.207, 10.595], [10.911, 8.875, 5.242], [9.897, 9.786, 7.79], [7.067, 4.87, 8.094], [8.714, 8.481, 4.295], [7.795, 1.947, 6.264], [5.784, 9.138, 3.692], [1.951, 3.056, 6.162], [3.751, 4.831, 10.452], [9.176, 4.856, 0.11], [5.192, 8.207, 6.435], [0.82, 7.303, 9.558], [6.119, 4.359, 2.846], [4.489, 9.597, 8.635], [7.546, 7.961, 8.939], [2.78, 1.787, 8.442], [3.545, 5.884, 2.084], [10.574, 0.018, 1.736], [9.22, 4.619, 5.364], [6.276, 5.624, 10.449], [6.06, 1.828, 0.97], [4.35, 5.64, 5.291], [8.344, 2.647, 8.989], [9.587, 4.958, 8.518], [4.132, 0.375, 2.68], [2.575, 1.786, 0.193], [1.907, 10.024, 9.551], [6.747, 4.217, 5.658], [3.601, 8.328, 1.387], [4.208, 2.926, 4.602], [5.482, 8.628, 10.775], [6.292, 0.846, 4.546], [4.911, 0.761, 6.705], [0.316, 2.453, 3.728], [6.125, 7.175, 1.76], [3.579, 3.246, 1.88], [10.408, 2.926, 6.832], [9.203, 0.383, 3.984], [8.574, 9.098, 1.976], [3.428, 7.594, 9.877], [1.294, 10.236, 3.735], [1.099, 5.433, 1.111], [0.313, 2.62, 0.858], [9.1, 7.39, 0.004], [2.719, 5.878, 7.769], [6.565, 0.242, 8.764], [2.231, 4.808, 4.238], [4.457, 0.147, 10.673], [0.958, 4.114, 9.546], [10.53, 9.683, 10.399], [7.958, 6.978, 6.63], [8.411, 6.268, 2.603], [7.532, 10.013, 6.091], [5.127, 6.384, 8.124], [6.676, 6.601, 4.399], [3.37, 9.946, 5.119], [0.108, 1.452, 9.344], [1.096, 0.187, 6.455], [2.23, 10.236, 1.107], [8.55, 3.121, 3.039], [1.924, 8.708, 7.165], [10.463, 7.419, 7.526], [10.806, 5.367, 3.343], [0.13, 7.797, 2.262], [0.963, 5.382, 6.298], [5.54, 2.505, 9.39], [8.905, 1.892, 0.44], [2.462, 7.855, 3.917], [4.449, 3.764, 7.2]], "Ta": [[0.414, 8.897, 8.602], [2.911, 4.693, 6.205], [4.249, 1.536, 1.288], [7.14, 7.894, 3.12], [6.451, 9.348, 9.393], [3.418, 9.39, 10.676]]}}, "structure_relaxed_by_dft": {"cubic_cell_side_angstrom": 10.891, "positions_angstrom": {"Ge": [[1.592, 9.61, 5.504], [9.067, 9.14, 0.306], [7.918, 0.566, 5.168]], "Hf": [[7.256, 1.489, 10.249], [3.045, 9.552, 2.984], [8.058, 5.995, 9.565], [8.513, 3.71, 7.01], [9.1, 8.457, 6.331], [5.588, 2.45, 5.769], [4.294, 4.511, 3.38], [3.693, 7.715, 7.816], [7.778, 4.743, 3.774], [2.091, 3.849, 0.35], [10.018, 6.117, 1.475], [1.029, 1.744, 7.449], [0.59, 5.759, 8.24], [4.639, 6.62, 0.537], [6.181, 6.157, 6.359], [9.97, 3.157, 10.047], [5.137, 4.468, 9.014], [0.203, 3.984, 4.884], [10.253, 9.418, 3.289], [9.879, 1.86, 2.428], [5.351, 9.966, 5.466], [4.416, 0.915, 8.629], [0.845, 0.519, 0.114], [1.671, 6.362, 2.972]], "O": [[7.766, 10.188, 10.556], [10.862, 8.818, 5.226], [9.823, 9.741, 7.8], [7.036, 4.822, 8.08], [8.666, 8.46, 4.296], [7.769, 1.946, 6.258], [5.747, 9.121, 3.68], [1.939, 3.014, 6.105], [3.739, 4.819, 10.441], [9.144, 4.85, 0.098], [5.194, 8.19, 6.439], [0.814, 7.299, 9.547], [6.093, 4.365, 2.804], [4.461, 9.567, 8.611], [7.536, 7.937, 8.879], [2.761, 1.82, 8.387], [3.516, 5.892, 2.09], [10.527, 0.004, 1.717], [9.194, 4.613, 5.329], [6.255, 5.615, 10.408], [6.053, 1.837, 0.978], [4.329, 5.627, 5.279], [8.324, 2.636, 8.959], [9.57, 4.937, 8.484], [4.132, 0.396, 2.705], [2.595, 1.793, 0.152], [1.921, 10.012, 9.508], [6.728, 4.207, 5.629], [3.601, 8.315, 1.409], [4.184, 2.93, 4.59], [5.462, 8.599, 10.728], [6.277, 0.847, 4.525], [4.895, 0.764, 6.696], [0.344, 2.452, 3.678], [6.11, 7.163, 1.74], [3.547, 3.244, 1.887], [10.377, 2.904, 6.786], [9.194, 0.381, 3.986], [8.537, 9.085, 1.977], [3.419, 7.561, 9.862], [1.275, 10.213, 3.726], [1.081, 5.415, 1.118], [0.325, 2.6, 0.851], [9.065, 7.385, 10.877], [2.718, 5.822, 7.778], [6.528, 0.253, 8.731], [2.216, 4.807, 4.227], [4.464, 0.141, 10.65], [0.959, 4.11, 9.525], [10.523, 9.666, 10.366], [7.962, 6.89, 6.614], [8.394, 6.267, 2.595], [7.51, 9.977, 6.097], [5.117, 6.348, 8.101], [6.64, 6.588, 4.384], [3.375, 9.946, 5.109], [0.116, 1.453, 9.305], [1.1, 0.089, 6.497], [2.231, 10.229, 1.109], [8.518, 3.095, 3.06], [1.939, 8.615, 7.126], [10.447, 7.392, 7.502], [10.768, 5.376, 3.338], [0.136, 7.792, 2.24], [0.959, 5.347, 6.288], [5.51, 2.494, 9.38], [8.883, 1.896, 0.447], [2.418, 7.872, 3.971], [4.455, 3.739, 7.173]], "Ta": [[0.422, 8.888, 8.566], [2.898, 4.649, 6.181], [4.245, 1.539, 1.291], [7.118, 7.891, 3.108], [6.435, 9.325, 9.342], [3.419, 9.367, 10.652]]}}, "run_times": ["melt and quench on the learned potential PET-MAD-S 1.6 (with VASP's single points, to correct its pressure), 6 runs (99 to 102 atoms): 7,184 to 9,713 s each on 4 vCPUs (AMD EPYC).", "r²SCAN+rVV10 relaxation in VASP, 6 runs (99 to 102 atoms): 444 to 2,945 s each on 16 vCPUs (AMD EPYC, Intel Xeon).", "r²SCAN response to a field in VASP, 4 runs (99 to 102 atoms): 1,216 to 2,168 s each on 16 vCPUs (AMD EPYC).", "r²SCAN+rVV10 force constants in VASP, 4 runs (99 to 102 atoms): 700 to 3,283 s each on 16 vCPUs (AMD EPYC).", "r²SCAN+rVV10 elastic constants in VASP, 6 runs (99 to 102 atoms): 1,447 to 2,281 s each on 16 vCPUs (AMD EPYC).", "HSE06 levels in VASP, 4 runs (99 to 102 atoms): 168 to 355 s each on 16 vCPUs (AMD EPYC, Intel Xeon).", "r²SCAN optical spectrum in VASP, 4 runs (99 to 102 atoms): 541 to 974 s each on 16 vCPUs (AMD EPYC)."]}